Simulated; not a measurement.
{"formula": "CsSb2F11", "space_group": "P2_1/c", "property": "band gap", "method": {"name": "HSE06, without phonons or spin–orbit coupling, but for the values that name the coupling", "program": "dft"}, "notes": ["The change that spin–orbit coupling makes to the gap is from HSE06 made self-consistent with it."], "structure": {"cell": {"a": 7.73, "b": 14.263, "c": 9.558, "beta": 114.52}, "sites": [["Cs", "4e", 0.2358, 0.1297, 0.2248], ["Sb", "4e", 0.2223, 0.6947, 0.807], ["Sb", "4e", 0.2349, 0.0486, 0.7585], ["F", "4e", 0.0081, 0.6284, 0.8438], ["F", "4e", 0.0199, 0.7369, 0.6267], ["F", "4e", 0.0831, 0.5513, 0.1467], ["F", "4e", 0.1489, 0.0244, 0.9127], ["F", "4e", 0.1779, 0.7038, 0.4125], ["F", "4e", 0.2412, 0.5851, 0.706], ["F", "4e", 0.2871, 0.0862, 0.592], ["F", "4e", 0.3468, 0.1596, 0.8627], ["F", "4e", 0.3826, 0.6398, 0.9947], ["F", "4e", 0.4162, 0.7433, 0.2758], ["F", "4e", 0.4537, 0.5254, 0.3445]], "relaxed_in": "r²SCAN", "starting_structure": "a calculated one from the Materials Project"}, "values": {"band_gap_eV": 7.19, "gap_type": "direct", "valence_top_at": "Γ", "conduction_bottom_at": "Γ", "least_direct_gap_eV": 7.19, "band_gap_with_spin_orbit_eV": 7.19, "least_direct_gap_with_spin_orbit_eV": 7.19}, "ground_state": {"method": "r²SCAN", "program": "dft", "energy_above_hull_meV_per_atom": 0, "band_gap_eV": 5.72, "band_gap_with_spin_orbit_eV": 5.73, "magnetic_order": "none"}, "notes_on_the_results": {"on_the_method": {"known_error": "In our tests on 19 halides to which it gave over 6 eV, HSE06 was 2 eV narrower than the measured gap on average."}}, "run_times": {"this_property": ["HSE06 single point with band energies (56 atoms, 6 k-points, bands at 6 k-points): 97 s on 32 vCPUs (Intel Xeon).", "HSE06 single point (56 atoms, 6 k-points): 47 s on 32 vCPUs (Intel Xeon).", "HSE06+SOC single point (56 atoms, 6 k-points): 3.8 min on 32 vCPUs (Intel Xeon).", "Together these used 3.3 vCPU-hours."]}}